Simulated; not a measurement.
{"formula": "Nd2Mn3Sb4S12", "space_group": "P-1", "property": "band gap", "method": {"name": "HSE06, without phonons or spin–orbit coupling, but for the values that name the coupling", "program": "our DFT code", "known_error": "In our tests on eight chalcogenides of divalent manganese, HSE06 missed the measured gap by 0.3 eV on average, and was about 1 eV too narrow in the one oxide."}, "notes": ["Whether the gap is direct is judged in the zone of the magnetic cell, which is twice as large as the crystal's primitive cell and folds its bands.", "Real 4f levels can lie within the gap, and absorb light below it.", "That is with the moments along c, and is only an estimate, since a magnet's band edges may be other states in the two methods.", "The remaining notes are on the crystal's structure and ground state.", "Nd is calculated as trivalent, with its 4f electrons held in the core, so their moment and levels are left out. Its PAW file is pslibrary's, regenerated with an added f projector that was set by agreement with VASP.", "The ground state's values with spin–orbit coupling are our DFT code's without it, plus the changes that VASP finds in r²SCAN, since our DFT code can't add it with our PAW files that hold 4f electrons in the core.", "r²SCAN can choose the wrong magnetic order, or give one to a crystal that really has none."], "values": {"band_gap_eV": 1.74, "gap_type": "indirect", "least_direct_gap_eV": 2.03, "band_gap_with_spin_orbit_eV": 1.71}, "structure": {"cell": {"a": 3.906, "b": 10.227, "c": 12.167, "alpha": 93.58, "beta": 98.3, "gamma": 100.84}, "sites": [["Nd", "2i", 0.1168, 0.3446, 0.8614], ["Mn", "1a", 0, 0, 0], ["Mn", "2i", 0.2267, 0.9947, 0.3827], ["Sb", "2i", 0.273, 0.7365, 0.82], ["Sb", "2i", 0.4855, 0.6652, 0.4488], ["S", "2i", 0.0912, 0.4717, 0.6505], ["S", "2i", 0.1369, 0.0849, 0.1966], ["S", "2i", 0.1856, 0.8626, 0.5441], ["S", "2i", 0.265, 0.4405, 0.103], ["S", "2i", 0.4148, 0.821, 0.0231], ["S", "2i", 0.4834, 0.1956, 0.7101]], "relaxed_in": "r²SCAN", "starting_structure": "a measured one from the Crystallography Open Database"}, "ground_state": {"method": "r²SCAN", "program": "our DFT code", "energy_above_hull_meV_per_atom": 10, "band_gap_eV": 1.21, "band_gap_with_spin_orbit_eV": 1.19, "magnetic_order_without_4f_moments": "antiferromagnetic"}, "notes_on_the_results": {"notes": ["The gap with spin–orbit coupling is HSE06's, less the 0.03 eV that the coupling takes from the gap in VASP's r²SCAN on this structure.", "The remaining notes are on the crystal's structure and ground state.", "The crystal's relaxation began in space group C2/m with 21 atoms in the primitive cell, and didn't keep that symmetry."]}, "run_times": {"this_property": ["Our DFT code, HSE06 single point with band energies (42 atoms, 6 k-points, bands at 9 k-points, spin-polarised): 27 min on 32 vCPUs (AMD EPYC)."]}}